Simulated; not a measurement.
{"formula": "NbFe4Si2", "space_group": "P4_2/mnm", "property": "relaxed structure and formation energy", "method": {"name": "r²SCAN", "program": "dft", "known_error": "On magnetic metals in our tests, it missed measured formation enthalpies by 0.08 eV per atom and volumes by 2% on average. Its competing phases and elements may have used any of our builds. Put on one zero, their energies agreed within 0.13 meV per atom in nine of ten, but about one magnetic run in fifty ended in another state."}, "notes": ["A learned potential took the relaxation's first steps, and DFT finished it. No distortion of lower symmetry was looked for, except any that an order of spins or orbitals brings, so the crystal may be unstable against one.", "The hull is built from a list of measured and predicted phases of these elements, in the same method. Most of those were relaxed by a learned potential and then loosely by DFT, which in a few left the potential's cell as it was.", "In our tests the cohesive energies of 22 transition metals missed by 0.4 eV per atom on average, and a compound carries its elements' errors in proportion.", "The states at the Fermi level are averaged over about 0.1 eV.", "The formation energy is relative to bcc Nb, ferromagnetic bcc Fe and diamond Si.", "Our list of phases has no other structure of this formula, so none was compared.", "r²SCAN puts the magnetic metals Cr, Fe and Co too low in energy beside many of their compounds, so one that has been made can seem unstable, most of all where that element is among its competing phases. In our tests, the formation energies of CoSb, Co₂P, Zr₂Co, HfCo₂, FeGe, FeSi and Cr₃Si lay about 0.1 to 0.2 eV per atom above measured ones, but those of Pt's alloys with Cr or Fe (CrPt₃, FePt, FePt₃ and Fe₃Pt) lay about as far below.", "r²SCAN can give a metal moments that are too large, or that the real one lacks, and can choose the wrong order."], "structure": {"cell": {"a": 6.819, "c": 3.829}, "sites": [["Nb", "2a", 0, 0, 0], ["Fe", "8i", 0.1457, 0.6016, 0], ["Si", "4f", 0.2889, 0.2889, 0]], "relaxed_in": "r²SCAN", "before_relaxation": {"source": "a calculated one from the Alexandria database", "space_group": "P4_2/mnm", "cell": {"a": 6.78, "c": 3.752}, "sites": [["Nb", "2a", 0, 0, 0], ["Fe", "8i", 0.1478, 0.5938, 0], ["Si", "4f", 0.2851, 0.2851, 0]]}}, "values": {"formation_energy_eV_per_atom": -0.246, "energy_above_hull_meV_per_atom": 120, "cohesive_energy_eV_per_atom": 5.16, "band_gap_eV": 0.0, "states_at_fermi_level_per_eV_per_atom": 0.72, "unenhanced_sommerfeld_coefficient_mJ_per_K2_per_mol_of_atoms": 1.7, "density_g_per_cm3": 6.95, "volume_Å3_per_atom": 12.72, "magnetic_order": "ferromagnetic", "kind_of_order_is_decided_in_this_method": true, "net_moment_μB_per_formula_unit": 9.17, "dimensions_of_bonding": 3, "is_polar": false, "nearest_neighbours_Å": {"Fe–Si": 2.34, "Nb–Si": 2.79}, "neighbours": {"Nb": "6 Si at 2.79 Å and 12 Fe (4 at 2.89 and 8 at 3.16 Å)", "Fe": "3 Si (2 at 2.34 and 1 at 2.35 Å), 6 Fe (1 at 2.42, 1 at 2.44 and 4 at 2.57 Å) and 3 Nb (1 at 2.89 and 2 at 3.16 Å) [1 more Si at 3.06 Å]", "Si": "6 Fe (4 at 2.34 and 2 at 2.35 Å) and 3 Nb at 2.79 Å"}, "shortest_distances_of_other_pairs_Å": {"Nb–Nb": 3.83, "Si–Si": 3.83}, "lowest_mixture_of_other_formulas": [{"formula": "Fe3Si", "space_group": "Pm-3n", "share_of_atoms": 0.571, "formation_energy_eV_per_atom": -0.217, "structure_is_from": "our own calculations"}, {"formula": "NbFeSi", "space_group": "Pnma", "share_of_atoms": 0.429, "formation_energy_eV_per_atom": -0.565, "structure_is_from": "the Materials Project"}], "energy_above_that_mixture_meV_per_atom": 120}, "notes_on_the_results": {"notes": ["The Fe₃Si in the mixture lies 15 meV per atom below a measured form, which is in space group Fm-3m (COD 9015475)."]}, "run_times": {"relaxation_and_ground_state": ["The learned potential PET-OMat, first guess at the structure, which DFT may not use (14 atoms): 8 s on 4 vCPUs (Intel Xeon).", "r²SCAN single point, 7 runs: from 5 s (14 atoms, 48 k-points, spin-polarised) to 14 s (28 atoms, 24 k-points, spin-polarised) on 4 vCPUs (AMD EPYC), summing to 69 s.", "r²SCAN single point, 25 runs (spin-polarised): from 5 s (14 atoms, 224 k-points, light settings) to 81 s (28 atoms, 252 k-points) on 16 vCPUs, summing to 10 min.", "r²SCAN relaxation, 6 runs (spin-polarised): from 13 s (14 atoms, 216 k-points, 6 steps) to 3.0 min (56 atoms, 75 k-points, 14 steps) on 16 vCPUs, summing to 6.6 min.", "r²SCAN single point with band energies (14 atoms, 504 k-points, bands at 138 k-points, spin-polarised): 23 s on 16 vCPUs (Intel Xeon).", "Together these used 4.7 vCPU-hours."]}}